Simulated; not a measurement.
{"formula": "Sr2La6Cu3IrO16", "space_group": "C2/m", "property": "magnetic ground state among collinear orders", "method": {"name": "r²SCAN+U (U = 3 eV on Cu)", "program": "dft", "known_error": "It can choose the wrong order, or give one to a crystal that really has none, and on three antiferromagnets of divalent Cu in our tests, r²SCAN with a U made the strongest coupling 1.3 to 1.9 times the measured one. Its competing phases and elements may have used any of our builds. Put on one zero, their energies agreed within 0.13 meV per atom in nine of ten, but about one magnetic run in fifty ended in another state."}, "notes": ["The moments are spins alone, and a site's is that within a sphere whose radius is about 0.4 of its atom's shortest bond. That holds only a third to three quarters of a 4d or 5d ion's spin.", "A label such as Cu1 counts that element's sites, in the structure's order.", "The values with spin–orbit coupling rest on a further run, with no atom moved and the spins started along c. All the others leave it out.", "The magnetic orders were compared without spin–orbit coupling, which is strong on Ir, and can change which is lowest.", "Where Cu is beyond divalent, the gap and the moments can be false: r²SCAN with a U gave both to LaCuO₃, whose films are paramagnetic metals (Wang et al., arXiv:2504.07369, 2025)."], "caution": "Some of these results are doubtful; see the notes after them.", "values": {"magnetic_order": "ferrimagnetic", "kind_of_order_is_decided_in_this_method": false, "net_moment_μB_per_formula_unit": 2.0, "magnetisation_T": 0.06, "site_moments_μB": {"Cu1": -0.59, "Cu2": 0.63, "Ir": 0.49, "O6": 0.13}, "with_spin_orbit": {"sizes_of_spin_moments_μB": {"Cu": 0.62, "Ir": 0.43}, "net_spin_moment_μB_per_formula_unit": 1.86}, "without_it_on_the_same_k_points": {"sizes_of_spin_moments_μB": {"Cu": 0.62, "Ir": 0.49}, "net_spin_moment_μB_per_formula_unit": 2.0}, "list_of_orders": [{"order": "the ground state's order (spins opposed in all of the Cu1–Cu2 pairs at 3.84 Å, none of the Cu2–Ir pairs at 3.86 Å and none of the Cu2–Cu2 pairs at 7.01 Å)", "energy_meV_per_magnetic_atom": -103}, {"order": "spins opposed in all of the Cu1–Cu2 pairs at 3.84 Å, none of the Cu2–Ir pairs at 3.86 Å and all of the Cu2–Cu2 pairs at 7.01 Å", "energy_meV_per_magnetic_atom": -103}, {"order": "spins opposed in all of the Cu1–Cu2 pairs at 3.84 Å, half of the Cu2–Ir pairs at 3.86 Å and all of the Cu2–Cu2 pairs at 7.01 Å", "energy_meV_per_magnetic_atom": -99}, {"order": "spins opposed in all of the Cu1–Cu2 pairs at 3.84 Å, all of the Cu2–Ir pairs at 3.86 Å and none of the Cu2–Cu2 pairs at 7.01 Å", "energy_meV_per_magnetic_atom": -93}, {"order": "parallel spins", "energy_meV_per_magnetic_atom": 0}, {"order": "Cu opposed to Ir (spins opposed in none of the Cu1–Cu2 pairs at 3.84 Å, all of the Cu2–Ir pairs at 3.86 Å and none of the Cu2–Cu2 pairs at 7.01 Å) (0.4 μB on Ir)", "energy_meV_per_magnetic_atom": 13.7}]}, "structure": {"cell": {"a": 17.071, "b": 5.377, "c": 10.974, "beta": 130.07}, "sites": [["Sr", "4i", 0.3635, 0, 0.378], ["La", "4i", 0.1394, 0, 0.3836], ["La", "4i", 0.1421, 0, 0.9095], ["La", "4i", 0.3562, 0, 0.852], ["Cu", "2a", 0, 0, 0], ["Cu", "4i", 0.5013, 0, 0.754], ["Ir", "2c", 0, 0, 0.5], ["O", "4i", 0.1589, 0, 0.6259], ["O", "4i", 0.1814, 0, 0.1728], ["O", "4i", 0.3091, 0, 0.0146], ["O", "4i", 0.3162, 0, 0.5709], ["O", "8j", 0.0054, 0.2526, 0.1285], ["O", "8j", 0.0218, 0.2489, 0.6509]], "relaxed_in": "r²SCAN+U (U = 3 eV on Cu)", "starting_structure": "a calculated one from the Materials Project"}, "ground_state": {"method": "r²SCAN+U", "program": "dft", "energy_above_hull_meV_per_atom": 36}, "notes_on_the_results": {"notes": ["By their coarse meshes of k-points, the list's energies can be several meV off.", "The lowest calculated mixture of competing phases rests on the fitted energy of Cu, with which that metal's compounds are usually off by 0.1 eV for each of its atoms, and seldom by over 0.3. Alloys and other metal-rich compounds of Cu are left out in r²SCAN+U, and one of them might lower the mixture.", "The magnetic order is undecided, since the lowest states are too close to rank with confidence. One of them has opposed spins and no net moment, and the values are for another. Spins are opposed in all of the Cu1–Cu2 pairs at 3.82 Å and in none of the Cu2–Ir pairs at 3.86 Å. The pairs that O bridges at over 140° are Cu–O–Cu at 3.82 Å (175°), all opposed; and Cu–O–Ir at 3.86 Å (164°), all parallel.", "This is the lowest state found from 16 collinear starts. The list's distances and energies, per Cu or Ir atom, are from rougher runs with fewer k-points, on the structure relaxed from parallel spins. With the two compared states relaxed and with the full k-points, this state lies 106 meV per Cu or Ir atom below parallel spins. The list leaves out further states, from −93 up. In the list, the states at 0 and +13.7 are metals.", "The electrons with a U may settle in several states, and this is the lowest that a search found in this cell.", "The crystal has moments on Ir, which has no U, and in our tests on such compounds the gap in r²SCAN+U was typically a third of HSE06's."]}}